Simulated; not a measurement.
{"formula": "SrMg30ZnO32", "space_group": "P4/mmm", "property": "electric field gradients and quadrupole couplings", "method": {"name": "r²SCAN", "program": "dft", "known_error": "In our tests on 74 crystals, 83 quadrupole couplings of various elements lay typically 10% from the measured ones, and within 25% four times in five, though small ones can be far off."}, "notes": ["The gradients are for atoms at rest. Vzz is the tensor's principal value of largest size. A coupling is the size of eQVzz/h, for the isotope's tabulated quadrupole moment Q (Stone, IAEA, INDC(NDS)-0833, 2021). A site's number counts its element's sites in the structure's order.", "The remaining notes are on the crystal's structure and ground state.", "The gap in r²SCAN is typically 20 to 30% too narrow, by our tests."], "caution": "Some of these results are doubtful; see the notes after them.", "values": {"sites": {"Sr": {"Vzz_1e21_V_per_m2": 1.79, "asymmetry": 0.0, "isotope": "87Sr", "quadrupole_coupling_size_MHz": 13.2, "highest_NQR_line_MHz": 2.2}, "Mg1": {"Vzz_1e21_V_per_m2": 0.4, "asymmetry": 0.0, "isotope": "25Mg", "quadrupole_coupling_size_MHz": 1.92, "highest_NQR_line_MHz": 0.577}, "Mg2": {"Vzz_1e21_V_per_m2": 0.006, "asymmetry": 0.0, "isotope": "25Mg", "quadrupole_coupling_size_MHz": 0.03, "highest_NQR_line_MHz": 0.009}, "Mg3": {"Vzz_1e21_V_per_m2": 0.82, "asymmetry": 0.92, "isotope": "25Mg", "quadrupole_coupling_size_MHz": 3.95, "highest_NQR_line_MHz": 1.06}, "Mg4": {"Vzz_1e21_V_per_m2": -3.07, "asymmetry": 0.09, "isotope": "25Mg", "quadrupole_coupling_size_MHz": 14.8, "highest_NQR_line_MHz": 4.43}, "Mg5": {"Vzz_1e21_V_per_m2": 0.32, "asymmetry": 0.56, "isotope": "25Mg", "quadrupole_coupling_size_MHz": 1.53, "highest_NQR_line_MHz": 0.436}, "Mg6": {"Vzz_1e21_V_per_m2": 0.142, "asymmetry": 0.12, "isotope": "25Mg", "quadrupole_coupling_size_MHz": 0.682, "highest_NQR_line_MHz": 0.204}, "Mg7": {"Vzz_1e21_V_per_m2": -0.28, "asymmetry": 0.88, "isotope": "25Mg", "quadrupole_coupling_size_MHz": 1.35, "highest_NQR_line_MHz": 0.365}, "Mg8": {"Vzz_1e21_V_per_m2": -0.163, "asymmetry": 0.8, "isotope": "25Mg", "quadrupole_coupling_size_MHz": 0.786, "highest_NQR_line_MHz": 0.215}, "Zn": {"Vzz_1e21_V_per_m2": -9.68, "asymmetry": 0.0, "Vzz_axis": "along c (towards a neighbouring O)", "isotope": "67Zn", "quadrupole_coupling_size_MHz": 28.6, "highest_NQR_line_MHz": 8.57}, "O1": {"Vzz_1e21_V_per_m2": -0.43, "asymmetry": 0.0, "isotope": "17O", "quadrupole_coupling_size_MHz": 0.265, "highest_NQR_line_MHz": 0.08}, "O2": {"Vzz_1e21_V_per_m2": -0.32, "asymmetry": 0.0, "isotope": "17O", "quadrupole_coupling_size_MHz": 0.2, "highest_NQR_line_MHz": 0.06}, "O3": {"Vzz_1e21_V_per_m2": 0.82, "asymmetry": 0.22, "isotope": "17O", "quadrupole_coupling_size_MHz": 0.507, "highest_NQR_line_MHz": 0.151}, "O4": {"Vzz_1e21_V_per_m2": -3.96, "asymmetry": 0.01, "isotope": "17O", "quadrupole_coupling_size_MHz": 2.45, "highest_NQR_line_MHz": 0.735}, "O5": {"Vzz_1e21_V_per_m2": -0.76, "asymmetry": 0.5, "isotope": "17O", "quadrupole_coupling_size_MHz": 0.472, "highest_NQR_line_MHz": 0.136}, "O6": {"Vzz_1e21_V_per_m2": 0.62, "asymmetry": 0.3, "isotope": "17O", "quadrupole_coupling_size_MHz": 0.384, "highest_NQR_line_MHz": 0.113}, "O7": {"Vzz_1e21_V_per_m2": -0.27, "asymmetry": 0.26, "isotope": "17O", "quadrupole_coupling_size_MHz": 0.167, "highest_NQR_line_MHz": 0.049}, "O8": {"Vzz_1e21_V_per_m2": 0.175, "asymmetry": 0.22, "isotope": "17O", "quadrupole_coupling_size_MHz": 0.108, "highest_NQR_line_MHz": 0.032}}}, "structure": {"cell": {"a": 8.511, "c": 8.476}, "sites": [["Sr", "1a", 0, 0, 0], ["Mg", "1c", 0.5, 0.5, 0], ["Mg", "1d", 0.5, 0.5, 0.5], ["Mg", "2e", 0, 0.5, 0.5], ["Mg", "2f", 0, 0.5, 0], ["Mg", "4j", 0.2551, 0.2551, 0], ["Mg", "4k", 0.2504, 0.2504, 0.5], ["Mg", "8s", 0.2561, 0, 0.2554], ["Mg", "8t", 0.2506, 0.5, 0.2507], ["Zn", "1b", 0, 0, 0.5], ["O", "2g", 0, 0, 0.2707], ["O", "2h", 0.5, 0.5, 0.2508], ["O", "4i", 0, 0.5, 0.2529], ["O", "4l", 0.2702, 0, 0], ["O", "4m", 0.2589, 0, 0.5], ["O", "4n", 0.2538, 0.5, 0], ["O", "4o", 0.2516, 0.5, 0.5], ["O", "8r", 0.2496, 0.2496, 0.2499]], "relaxed_in": "r²SCAN", "starting_structure": "a calculated one from the Materials Project"}, "ground_state": {"method": "r²SCAN", "program": "dft", "energy_above_hull_meV_per_atom": 46, "magnetic_order": "none"}, "notes_on_the_results": {"notes": ["Where the asymmetry is near 1, Vzz's sign and axis say little."]}, "run_times": {"this_property": ["r²SCAN single point with electric field gradients (64 atoms, 54 k-points): 20 s on 16 vCPUs (Intel Xeon)."]}}